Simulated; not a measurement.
{"formula": "LiYb2OsO6", "space_group": "P2_1/c", "property": "orbital make-up of the electronic states", "method": {"name": "r²SCAN, with Löwdin's projections of the states", "program": "our DFT code", "known_error": "In our tests on 61 crystals, our DFT code and VASP agreed within 0.05 eV on a centre and 1 point on a share nine times in ten, but another choice of orbitals often changes a share by 10 to 60% of itself, and typically moves a centre by 0.1 eV, or by 0.3 for an early metal's d and 0.7 for a metal's p."}, "notes": ["Our DFT code projects the states on free atoms' orbitals, made orthogonal by Löwdin's method, and our own script averages over energy, so counts and shares are approximate.", "A shell's centre is the mean energy of the middle 80% of its filled states, over all its element's atoms, and its marks are the means around their 10% and 90% points. Its count includes its share of the bonds, so a formally empty shell has one too.", "What a shell has below the lowest energy that is counted, as in the 2s bands of N, O and F, is left out, so its count can be short.", "Energies are from the valence-band top, and states are counted down to −12 eV. A shell may have gaps between its marks, so its centre is a mean and needn't be a level. Weight in a distant band can pull a mark far out, and the centre too.", "The shares of the highest filled and the lowest empty state are means over any states that are degenerate with them. Those within 0.3 eV can differ, since a flatter band nearby can outweigh that state.", "The rest of the states lies in shells that aren't named, such as most elements' outer s, or in no orbital, as between the atoms. Most metals' empty p shells aren't projected on, so their neighbours' counts and shares take in part of that weight.", "The d shell of Yb is wide enough to take in part of the neighbours' states, so its weight in the filled states can be too high.", "These states are calculated without spin–orbit coupling, which would split Os 5d and Yb 4f.", "The remaining notes are on the crystal's structure and ground state.", "r²SCAN binds trivalent Yb too weakly, by about 0.6 eV for each Yb atom beyond its usual error, and divalent YbCl₂ by 0.4, in our tests against measurement. It also puts Yb's filled 4f levels too high, which narrows the gap of a compound of divalent Yb or closes it.", "Beside the open 4f shell of trivalent Ce, Eu or Yb, the gap in r²SCAN usually opens at the 4f levels, and was 4 to 8 times too narrow in our tests on five oxides.", "The magnetic orders were compared without spin–orbit coupling, which is strong on Os, and can change which is lowest.", "r²SCAN can choose the wrong magnetic order, or give one to a crystal that really has none."], "caution": "The crystal's structure or ground state is in some doubt; see the notes after the results.", "structure": {"cell": {"a": 5.238, "b": 5.626, "c": 9.104, "beta": 124.18}, "sites": [["Li", "2a", 0, 0, 0], ["Yb", "4e", 0.2252, 0.079, 0.7503], ["Os", "2d", 0.5, 0, 0.5], ["O", "4e", 0.1389, 0.183, 0.4425], ["O", "4e", 0.2594, 0.7058, 0.4336], ["O", "4e", 0.3809, 0.0455, 0.2574]], "relaxed_in": "r²SCAN", "starting_structure": "a guess, made by putting other elements into another crystal's structure, and relaxing or resizing it with learned potentials"}, "values": {"filled_shells": {"Yb 5d": {"electrons_per_atom": 1.1, "centre_eV": -4.33, "lower_mark_eV": -6.5, "upper_mark_eV": -1.9}, "Yb 4f": {"electrons_per_atom": 13.2, "centre_eV": -1.68, "lower_mark_eV": -2.8, "upper_mark_eV": -0.8}, "Os 5d": {"electrons_per_atom": 5.2, "centre_eV": -4.75, "lower_mark_eV": -6.7, "upper_mark_eV": -0.2}, "O 2p": {"electrons_per_atom": 4.9, "centre_eV": -3.66, "lower_mark_eV": -6.2, "upper_mark_eV": -1.6}}, "shares_within_0.3_eV_of_the_valence_band_top_percent": {"O 2p": 41, "Os 5d": 39, "Yb 4f": 14, "Yb 5d": 3, "the rest": 2}, "shares_within_0.3_eV_of_the_conduction_band_bottom_percent": {"Yb 4f": 80, "O 2p": 11, "Os 5d": 8, "Yb 5d": 1, "the rest": 1}, "shares_of_the_highest_filled_state_percent": {"O 2p": 49, "Os 5d": 42, "Yb 4f": 5, "Yb 5d": 2, "the rest": 2}, "shares_of_the_lowest_empty_state_percent": {"Yb 4f": 96, "O 2p": 3, "the rest": 1}}, "ground_state": {"method": "r²SCAN", "program": "our DFT code", "energy_above_hull_meV_per_atom": 0, "magnetic_order": "antiferromagnetic", "kind_of_order_is_decided_in_this_method": false}, "notes_on_the_results": {"notes": ["The remaining notes are on the crystal's structure and ground state.", "The magnetic order is undecided, since the lowest states are too close to rank with confidence."]}, "run_times": {"this_property": ["Our DFT code, r²SCAN single point with density of states (20 atoms, 120 k-points, 880-point k-mesh for the density of states, spin-polarised): 19 min on 16 vCPUs (Intel Xeon)."]}}